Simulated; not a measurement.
{"reaction": "SnMe3(dmp) → SnMe3 + dmp", "what": "Loss of dmp from (3-dimethylaminopropyl)trimethyltin as a radical, in the gas", "ligands": {"Me": "methyl", "dmp": "3-dimethylaminopropyl"}, "about": "Each species is calculated as one uncharged molecule in vacuum, in its lowest form found, whatever its form in a real solid, liquid or vapour. Molecules are chosen to fill series, and some have never been made.", "series": ["Loss of dmp from MMe3(dmp) as a radical, in the gas", "Loss of X from SnMe3X as a radical, in the gas"], "method": {"program": "The DFT code, in Gaussian basis sets, with all electrons and scalar relativity (X2C).", "structures": "Shapes, conformers and spins were searched with the learned potential OrbMol-v2. The lowest few of each spin were then relaxed in PBE0-D3(BJ), which also gave the harmonic vibrations. That used x2c-TZVPPall on C and H, and the energies' basis on other atoms.", "energies": "Single points on those structures, each with a search for lower electronic states, in x2c-TZVPPall (quadruple zeta from K on) with added diffuse functions, and with no counterpoise correction. Open shells are unrestricted, and so is a singlet where that lowers it. Each species has the spin that is lowest in ωB97M-V, which is the main method. ωB97M(2) is a double hybrid.", "CCSD(T)": "On restricted Hartree–Fock orbitals, in x2c-TZVPPall, plus MP2's change on going to x2c-QZVPPall with added diffuse functions. Hf to Hg instead have cc-pwCVTZ-PP and cc-pwCVQZ-PP, with core potentials. The valence is correlated, with any shells just under it, and the rest is frozen. It isn't extrapolated to a complete basis.", "thermal_terms": "An ideal gas at 1 bar, of rigid rotors with PBE0-D3(BJ)'s unscaled harmonic vibrations. The entropy of modes under about 100 cm⁻¹ is damped by Grimme's formula. Only one conformer counts, so entropies and free energies of floppy molecules are rough. All the methods share these terms, and the spin–orbit shift.", "charges_and_bond_orders": "Intrinsic charges and spin populations come from the DFT code's own form of intrinsic atomic orbitals, and bond orders are Wiberg–Mayer indices in similar orbitals.", "spin_orbit_coupling": "Its shift is that of self-consistent two-component PBE0, in a triple-zeta basis with spin–orbit core potentials on heavy atoms. A light degenerate radical has its first-order lowering instead, and a free F, Cl or Br atom has its hydride's shift plus that lowering (an atom's from the DFT code's built-in PBE atom)."}, "check_against_measurements": "This reaction counts as unchecked, as the check had too few cases like it. On 36 measured main-group bond enthalpies (nearly all to H, halogens or alkyls, and none of them to Ga or In), ωB97M-V is off by a mean of 10 kJ/mol (3.1%), and passes the marks that were set beforehand.", "check_of_the_search": "Of 139 random reactions that were searched again, with 2.5 times the effort and other random starts, 0 of 263 species and 2 of 32 saddles came out over 4 kJ/mol lower. The largest fall in a barrier was 41 kJ/mol (13%). The reaction enthalpies moved by a mean of 0.1 kJ/mol (0.04%). That leaves out 1 whose repeat hadn't ended.", "products_less_reactants": {"enthalpy_at_298_K_kJ_per_mol": {"ωB97M-V": 288.6, "PBE0-D3(BJ)": 274.1, "r²SCAN-D4": 255.6, "ωB97M(2)": 293.7, "CCSD(T)": 292.9}, "agreement": "The 5 values agree on its sign. They span 38 kJ/mol, or 13% of ωB97M-V's.", "its_parts_kJ_per_mol": {"ωB97M-V electronic energy": 302.7, "spin–orbit shift": -0.3, "PBE0-D3(BJ) zero-point energy": -16.7, "heating to 298 K": 2.9}, "PBE0-D3(BJ)_entropy_at_298_K_J_per_mol_K": 208, "ωB97M-V_Gibbs_energy_at_1_bar_kJ_per_mol": {"298 K": 226, "500 K": 183, "700 K": 140}, "D3(BJ)_dispersion's_part_of_PBE0's_value_kJ_per_mol": 24.0}, "the_broken_bond_in_PBE0-D3(BJ)": {"ligand": "dmp", "binds": "by 1 of its 2 possible donor atoms", "distances_Å": {"Sn–C": 2.164, "Sn–N": 3.173}, "sum_of_those_bonds'_orders": 0.89, "relaxed_force_constant_N_per_m": 202, "ligand's_intrinsic_charge_e": -0.24, "ligand's_Bader_charge_e": -0.38, "electronic_energy_to_part_the_unrelaxed_fragments_kJ_per_mol": 332, "their_relaxation_afterwards_kJ_per_mol": {"the rest": -4, "the ligand": -40}}, "ceilings_on_the_rate": {"method": "A rough ceiling, as no path was searched: the equilibrium constant, times the rate at which the two products would rejoin if every collision of hard spheres 5 Å across did so, and at most kT/h. A barrier to rejoining, a change of spin or the need to line up makes the real rate lower, perhaps by powers of ten. It's the forward rate alone, in the high-pressure limit, so a small molecule at a reactor's pressure can be far slower, and a surface far faster. The rates aren't checked against measurements, and an error of 10 kJ/mol changes one 8-fold at 300 °C. The methods share their entropies, whose error can be tenfold too, and isn't in the spread.", "200 °C": {"log10_of_the_rate_per_s": {"ωB97M-V": -11.1, "PBE0-D3(BJ)": -9.5, "r²SCAN-D4": -7.5, "ωB97M(2)": -11.7, "CCSD(T)": -11.6}, "spread_across_methods_in_powers_of_ten": 4.2, "in_ωB97M-V": {"set_by": "the products' parting", "ΔH_kJ_per_mol": 288, "log10_of_the_prefactor_of_exp(−ΔH/RT)_per_s": 20.7}}, "300 °C": {"log10_of_the_rate_per_s": {"ωB97M-V": -5.6, "PBE0-D3(BJ)": -4.2, "r²SCAN-D4": -2.5, "ωB97M(2)": -6.0, "CCSD(T)": -5.9}, "spread_across_methods_in_powers_of_ten": 3.5, "in_ωB97M-V": {"set_by": "the products' parting", "ΔH_kJ_per_mol": 287, "log10_of_the_prefactor_of_exp(−ΔH/RT)_per_s": 20.6}}, "400 °C": {"log10_of_the_rate_per_s": {"ωB97M-V": -1.7, "PBE0-D3(BJ)": -0.5, "r²SCAN-D4": 0.9, "ωB97M(2)": -2.0, "CCSD(T)": -2.0}, "spread_across_methods_in_powers_of_ten": 3.0, "in_ωB97M-V": {"set_by": "the products' parting", "ΔH_kJ_per_mol": 286, "log10_of_the_prefactor_of_exp(−ΔH/RT)_per_s": 20.6}}}, "species": [{"species": "SnMe3(dmp)", "name": "(3-dimethylaminopropyl)trimethyltin", "formula": "C8H21NSn", "spin": "singlet", "starts_relaxed": {"by the learned potential": 40, "by DFT, until clearly higher": 2}, "in_PBE0-D3(BJ)": {"bonds_to_the_centre": [{"ligand": "Me", "count": 2, "distances_Å": {"Sn–C": 2.15}, "bond_order": 0.87, "relaxed_force_constant_N_per_m": 210, "ligand's_intrinsic_charge_e": -0.3}, {"ligand": "Me", "count": 1, "distances_Å": {"Sn–C": 2.164}, "bond_order": 0.85, "relaxed_force_constant_N_per_m": 199, "ligand's_intrinsic_charge_e": -0.33}, {"ligand": "dmp", "count": 1, "binds": "by 1 of its 2 possible donor atoms", "distances_Å": {"Sn–C": 2.164, "Sn–N": 3.173}, "sum_of_those_bonds'_orders": 0.89, "relaxed_force_constant_N_per_m": 202, "ligand's_intrinsic_charge_e": -0.24}], "angles_degrees": {"C–Sn–C": [103, 106, 112, 114]}, "centre's_charge_e": {"intrinsic": 1.17, "Bader": 1.62}, "dipole_moment_D": 1.69, "highest_filled_level_eV": -6.33, "orbital_gap_eV": 6.02, "zero_point_energy_kJ_per_mol": 723.5, "entropy_at_298_K_J_per_mol_K": 534, "strongest_harmonic_infrared_bands_[cm⁻¹,km/mol]": [[766, 94], [771, 66], [2950, 219], [3028, 53], [3096, 51]], "atoms_Å": "Sn 0.000 0.000 0.000; C -1.307 1.702 -0.119; H -2.257 1.469 0.362; H -1.491 1.969 -1.159; H -0.864 2.561 0.387; C -0.802 -1.238 1.582; H -1.836 -1.511 1.365; H -0.780 -0.708 2.536; H -0.219 -2.155 1.685; C -0.067 -1.202 -1.782; H -0.326 -0.593 -2.646; H 0.898 -1.676 -1.965; H -0.817 -1.984 -1.662; C 2.003 0.455 0.683; C 3.031 0.895 -0.347; C 2.624 2.138 -1.118; N 1.514 1.912 -2.030; C 1.938 1.203 -3.217; C 0.880 3.158 -2.398; H 1.896 1.223 1.455; H 2.344 -0.448 1.196; H 3.985 1.111 0.146; H 3.242 0.079 -1.045; H 3.492 2.551 -1.661; H 2.311 2.902 -0.400; H 2.685 1.775 -3.794; H 2.372 0.239 -2.959; H 1.079 1.018 -3.863; H 0.024 2.961 -3.047; H 1.565 3.835 -2.937; H 0.520 3.672 -1.507"}}, {"species": "SnMe3", "name": "trimethyltin", "formula": "C3H9Sn", "spin": "doublet", "⟨S²⟩_in_ωB97M-V": 0.752, "starts_relaxed": {"by the learned potential": 16, "by DFT, until clearly higher": 1}, "in_PBE0-D3(BJ)": {"bonds_to_the_centre": [{"ligand": "Me", "count": 3, "distances_Å": {"Sn–C": 2.164}, "bond_order": 0.91, "relaxed_force_constant_N_per_m": 194, "ligand's_intrinsic_charge_e": -0.28}], "angles_degrees": {"C–Sn–C": [108]}, "centre's_charge_e": {"intrinsic": 0.84, "Bader": 1.14}, "centre's_intrinsic_spin_population": 0.81, "dipole_moment_D": 0.38, "highest_filled_level_eV": -5.3, "orbital_gap_eV": 2.93, "zero_point_energy_kJ_per_mol": 280.2, "entropy_at_298_K_J_per_mol_K": 373, "strongest_harmonic_infrared_bands_[cm⁻¹,km/mol]": [[513, 70], [776, 134], [3052, 39], [3145, 23], [3166, 16]], "atoms_Å": "Sn 0.000 0.000 0.000; C 1.465 -0.328 1.559; H 2.473 -0.183 1.174; H 1.284 0.391 2.361; H 1.377 -1.337 1.961; C -1.965 -0.223 0.880; H -2.063 0.494 1.698; H -2.096 -1.230 1.273; H -2.740 -0.026 0.140; C 0.196 2.050 -0.667; H -0.552 2.279 -1.426; H 0.046 2.709 0.191; H 1.188 2.225 -1.080"}}, {"species": "dmp", "name": "3-dimethylaminopropyl radical", "formula": "C5H12N", "smiles": "[CH2]CCN(C)C", "spin": "doublet", "⟨S²⟩_in_ωB97M-V": 0.753}], "run_times": ["search over shapes, conformers and spins, with the learned potential OrbMol-v2, 3 runs (13 to 31 atoms): 28 to 496 s each on 4 vCPUs (AMD EPYC).", "PBE0-D3(BJ) relaxations and vibrations, in the DFT code (31 atoms): 233 s on 16 vCPUs (AMD EPYC).", "single points in four functionals, with PBE0's charges and bond orders, in the DFT code (31 atoms): 200 s on 16 vCPUs (AMD EPYC).", "PBE0-D3(BJ) relaxations and vibrations, in the DFT code (13 atoms): 248 s on 4 vCPUs (AMD EPYC).", "single points in four functionals, with PBE0's charges and bond orders, in the DFT code (13 atoms): 102 s on 4 vCPUs (AMD EPYC).", "PBE0-D3(BJ) relaxations and vibrations, in the DFT code (18 atoms): 72 s on 8 vCPUs (AMD EPYC).", "single points in four functionals, with PBE0's charges and bond orders, in the DFT code (18 atoms): 45 s on 8 vCPUs (AMD EPYC).", "PBE0 single points without and with spin–orbit coupling, in the DFT code (31 atoms): 41 s on 8 vCPUs (AMD EPYC).", "CCSD(T) in a triple-zeta basis, and MP2 in a quadruple-zeta one, in the DFT code (31 atoms): 46 s on one H200.", "PBE0 single points without and with spin–orbit coupling, in the DFT code, 2 runs (13 to 18 atoms): 35 to 68 s each on 4 vCPUs (AMD EPYC).", "CCSD(T) in a triple-zeta basis, and MP2 in a quadruple-zeta one, in the DFT code, 2 runs (13 to 18 atoms): 183 to 506 s each on 16 vCPUs (AMD EPYC).", "PBE0-D3(BJ) single points of the two unrelaxed fragments, in the DFT code (13 atoms): 8 s on 8 vCPUs (AMD EPYC)."]}